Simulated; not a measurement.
{"formula": "Ag2CdSiS4", "space_group": "Pmn2_1", "property": "band gap's change with temperature", "method": {"name": "the non-adiabatic theory of Allen, Heine and Cardona, with r²SCAN's electrons and harmonic phonons from displaced atoms in a supercell, and a learned potential's thermal expansion", "program": "VASP 6.6.1, with our DFT code for the Born charges, the electronic permittivity and the expansion's effect on the gap; UPET 0.3.1 for the learned potentials; phonopy 4.13.0 to test the phonons; and our own scripts for the force constants, the longest polar waves, Fröhlich's estimate and the expansion", "known_error": "In our tests on tetrahedral group IV, III–V and II–VI semiconductors, 12 slopes near 300 K were typically 12% off measurement, mostly too gentle, and 15 zero-point shifts 40% off (most against the values in Miglio et al., arXiv:2011.12765), mostly too large in size, but other crystals may err far more: in LiH the method missed nearly all of the gap's measured fall from 0 to 300 K."}, "notes": ["Each shift, and each change of the cell, is from the static crystal, whose atoms are at rest. A band edge's shift is positive upward in energy. The edges' wave vectors are the ground state's, and a real or warm crystal may order its valleys otherwise. Excitons, spin–orbit coupling and the phonons' anharmonicity are left out.", "The thermal expansion is by the quasi-harmonic approximation to first order, in the learned potential PET-OMAD, on a structure that the potential relaxed and DFT didn't. Its strains are put on the cell that is given, and DFT gives their effect on the gap.", "Such potentials' expansions are typically 10 to 20% off measurement, and sometimes far more, and they often err on which axis expands more.", "The phonons were calculated in one supercell, of 64 atoms and with one wave vector for its electrons, and interpolated to a mesh of 10×10×12, with a correction for longer polar waves.", "A broadening of the levels by 20 meV leaves the polar phonons' part of the slope unsure by about 20%, and usually too steep.", "The interpolation has the atoms' dipoles but not their quadrupoles, which overstates the piezoelectric coupling to sound, and can steepen the gap's fall by a few hundredths of a meV/K.", "The real gap of some compounds of Ag widens with warming. If this is such a crystal, even the slope's sign may be wrong. After our tests, and with our DFT code, this method gave PbTe +0.03 meV/K in all and −0.08 at a fixed lattice, against a measured +0.3 to +0.5 (quoted in arXiv:1809.02643).", "Fröhlich's binding, αħω, is what the field of the polar phonons alone would give a carrier at its band edge, and is only for comparison. Its mass is the square of the mean of √m over directions and over the edge's bands, a polar phonon's energy from the edge.", "The gap at 300 K is the ground state's gap plus the shift, so it has that gap's error.", "The remaining notes are on the crystal's structure and ground state.", "r²SCAN puts Cu's and Ag's filled d levels too high, so such a compound's gap is typically 0.6 to 1.1 eV too narrow, and can close."], "caution": "Some of these results are doubtful; see the notes after them.", "values": {"slope_at_300_K_meV_per_K": -0.45, "zero_point_shift_meV": -114, "shift_at_300_K_meV": -203, "change_from_0_to_300_K_meV": -89, "band_gap_at_300_K_in_r²SCAN_eV": 1.32, "by_vibrations_at_a_fixed_lattice": {"slope_at_300_K_meV_per_K": -0.35, "zero_point_shift_meV": -97, "shift_at_300_K_meV": -165}, "by_thermal_expansion": {"slope_at_300_K_meV_per_K": -0.11, "zero_point_shift_meV": -17, "shift_at_300_K_meV": -38}, "valence_edge_at_a_fixed_lattice": {"at": "Γ", "slope_at_300_K_meV_per_K": 0.18, "zero_point_shift_meV": 54, "shift_at_300_K_meV": 89}, "conduction_edge_at_a_fixed_lattice": {"at": "Γ", "slope_at_300_K_meV_per_K": -0.16, "zero_point_shift_meV": -43, "shift_at_300_K_meV": -76}, "frohlich_coupling": {"hole": 1.3, "electron": 0.62}, "frohlich_binding_meV": {"hole": 41, "electron": 19}, "frohlich_mass_m_e": {"hole": 1.1, "electron": 0.22}, "mean_electronic_permittivity": 5.8, "mean_static_permittivity": 8.9, "mean_polar_phonon_meV": 31, "mean_phonon_meV": 25, "rms_displacement_along_one_axis_pm": {"Si": {"0 K": 4.9, "300 K": 10.1}, "S": {"0 K": 5.4, "300 K": 12.3}, "Ag": {"0 K": 5.6, "300 K": 18.0}, "Cd": {"0 K": 4.8, "300 K": 14.2}}, "volume_change_in_a_learned_potential_percent": {"0 K": 0.67, "300 K": 1.69}, "axes_change_at_300_K_in_a_learned_potential_percent": {"a": 0.68, "b": 1.1, "c": -0.08}}, "measured": ["Measured: band gap 2.56 eV (powder, diffuse reflectance)."], "structure": {"cell": {"a": 7.648, "b": 7.045, "c": 6.606}, "sites": [["Ag", "4b", 0.2397, 0.173, 0], ["Cd", "2a", 0, 0.3633, 0.4814], ["Si", "2a", 0, 0.6766, 0.9834], ["S", "2a", 0, 0.3945, 0.8679], ["S", "2a", 0, 0.6815, 0.3057], ["S", "4b", 0.2263, 0.8279, 0.88]], "relaxed_in": "r²SCAN", "starting_structure": "a calculated one from the Materials Cloud three-dimensional crystals database, as copied in the data set Massive Atomic Diversity"}, "ground_state": {"method": "r²SCAN", "program": "our DFT code", "energy_above_hull_meV_per_atom": 0, "band_gap_eV": 1.52, "magnetic_order": "none"}, "notes_on_the_results": {"notes": ["A second learned potential, PET-MAD, gives its own expansion, likewise of a structure that it relaxed, which moves the gap by −12 meV at 0 K and −14 meV at 300 K, with a slope of −0.030 meV/K.", "Halving that mesh moves the shifts at 0 and 300 K by 17 and 0 meV, and the slope by 0.07 meV/K, so they are rough.", "Ag moves so far that anharmonicity, which is left out, probably matters at 300 K.", "In VASP's runs for the vibrations, the gap between the wave vectors of the ground state's edges is 1.50 eV before any shift."]}, "run_times": {"this_property": ["Our DFT code, r²SCAN single point, 8 runs (16 atoms): from 26 s (48 k-points) to 61 s (120 k-points) on 4 vCPUs (Intel Xeon), summing to 6.9 min.", "Our DFT code, r²SCAN DFPT permittivity and Born charges with their ground state (16 atoms, 48 k-points, 384-point k-mesh for the field's response in a reduced basis): 6.0 min on 16 vCPUs (AMD EPYC).", "The learned potential PET-OMAD, relaxation, and quasi-harmonic phonons in supercells (16-atom unit cell): 2.6 min on 4 vCPUs (Intel Xeon).", "Our DFT code, r²SCAN single point with band energies, 7 runs (16 atoms, 36 k-points, bands at 46 k-points): 15 to 31 s each on 16 vCPUs, summing to 2.9 min.", "The learned potential PET-MAD, relaxation, and quasi-harmonic phonons in supercells (16-atom unit cell): 2.9 min on 4 vCPUs (Intel Xeon)."]}}